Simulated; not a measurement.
{"formula": "NbCrMnGa", "space_group": "F-43m", "property": "band gap", "method": {"name": "HSE06, without phonons or spin–orbit coupling", "program": "dft", "known_error": "In our tests on 44 magnetic insulators of 3d metals, HSE06 missed the measured gap, mostly an edge of absorption, by 0.7 eV on average, and was usually too wide."}, "notes": ["HSE06's band edges were sought on its k-mesh, at points where the ground state's bands lie at or near their edges, and where its own levels pointed to a narrower gap. So a place that symmetry doesn't fix is usually taken from those bands, and is only rough.", "HSE06 can open a false gap in a magnetic chalcogenide, pnictide or intermetallic compound of V, Cr, Fe, Co or Ni that is really a metal, or make a real gap far too wide: in one of our tests three times the measured one.", "Coordinates of k are in the reciprocal axes of the conventional cell.", "The remaining notes are on the crystal's structure and ground state.", "r²SCAN puts the magnetic metals Cr, Fe and Co too low in energy beside many of their compounds, so one that has been made can seem unstable, most of all where that element is among its competing phases.", "r²SCAN can give a metal moments that are too large, or that the real one lacks, and can choose the wrong order."], "structure": {"cell": {"a": 6.044}, "sites": [["Nb", "4a", 0, 0, 0], ["Cr", "4c", 0.25, 0.25, 0.25], ["Mn", "4d", 0.75, 0.75, 0.75], ["Ga", "4b", 0.5, 0.5, 0.5]], "relaxed_in": "r²SCAN", "starting_structure": "a calculated one from the Open Quantum Materials Database"}, "values": {"band_gap_eV": 0.57, "gap_type": "direct", "valence_top_at": "near k = (0.61, 0.6, 0)", "conduction_bottom_at": "near k = (0.61, 0.6, 0)", "least_direct_gap_eV": 0.57}, "ground_state": {"method": "r²SCAN", "program": "dft", "energy_above_hull_meV_per_atom": 126, "band_gap_eV": 0.0, "magnetic_order": "ferrimagnetic"}, "notes_on_the_results": {"notes": ["Both edges belong to the minority spin.", "The structure was relaxed as a metal's, since r²SCAN leaves it no gap."]}, "run_times": {"this_property": ["HSE06 single point with band energies, 3 runs (4 atoms, 7×7×7 k-mesh, spin-polarised): from 3.7 min (bands at 14 k-points) to 5.3 min (bands at 15 k-points) on 16 vCPUs, summing to 13 min.", "HSE06 single point (4 atoms, 7×7×7 k-mesh, spin-polarised): 18 s on 16 vCPUs (AMD EPYC).", "Together these used 3.5 vCPU-hours."]}}